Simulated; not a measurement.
{"formula": "Nb3SI4Cl3", "space_group": "P3m1", "property": "spin–orbit splittings at the band edges", "method": {"name": "r²SCAN with spin–orbit coupling", "program": "dft", "known_error": "In our tests on 11 semiconductors with no atom heavier than tellurium, r²SCAN's split-off energies were typically 5% under the measured ones (in Carrier and Wei, arXiv:cond-mat/0403409), while its gaps are usually too narrow, and its spin splittings have had only one test against measurement (Sakano et al., arXiv:1205.3005)."}, "notes": ["The bands, and so the gap, were made self-consistent with spin–orbit coupling, with no atom moved."], "caution": "The crystal's structure or ground state is in some doubt; see the notes after the results.", "values": {"r²SCAN_gap_without_the_coupling_eV": 1.0, "r²SCAN_gap_with_the_coupling_eV": 0.94, "valence_top_at": "Γ", "conduction_bottom_at": "M", "valence_spin_splitting_meV": 0, "valence_spin_splitting_coefficient_α_eV_Å": "under 0.05", "conduction_spin_splitting_meV": 0, "conduction_spin_splitting_coefficient_α_eV_Å": 0.06}, "structure": {"cell": {"a": 7.382, "c": 6.464}, "sites": [["Nb", "3d", 0.129, 0.871, 0], ["S", "1a", 0, 0, 0.2698], ["I", "1b", "1/3", "2/3", 0.7635], ["I", "3d", 0.5035, 0.4965, 0.2432], ["Cl", "3d", 0.8416, 0.1584, 0.7592]], "relaxed_in": "r²SCAN+rVV10", "starting_structure": "a calculated one, made by putting other elements into a structure from the Materials Project or the Crystallography Open Database and relaxing it with the learned potential PET-OMat"}, "ground_state": {"method": "r²SCAN+rVV10", "program": "dft", "energy_above_hull_meV_per_atom": 1, "magnetic_order": "none"}, "notes_on_the_results": {"notes": ["Without the coupling, neither edge is a threefold level that lies clear of the other bands, so no split-off energy is given.", "Spins at the valence edge: the band's two branches lie within 1 meV of each other. Near Γ they have no splitting that is linear in k, or one with a coefficient under 0.05 eV Å. The fit gives about 0.029, which is too small to be resolved here.", "Spins at the conduction edge: the band's two branches lie within 1 meV of each other. Near M they part by 2αk, with a linear coefficient α of 0.06 eV Å across [2 1 −1] and next to nothing along it. The spins circle round the point at right angles to k, in Rashba's pattern. Their component along any one axis makes up at most 56% of their squared length, with each direction of k weighted by its splitting squared. The points that are equivalent to it, or nearly, have other axes, and over them all the share is 45%. Rashba's pattern makes up 90% of the spins' squared length, with the same weights.", "The remaining notes are on the crystal's structure and ground state.", "At its size, the gap in r²SCAN+rVV10 is typically 20 to 40% too narrow, by our tests, and can be under half the real one."]}, "run_times": {"this_property": ["r²SCAN single point, 2 runs (11 atoms): 10 s (36 k-points) and 10 s (150 k-points) on 4 vCPUs.", "r²SCAN single point with band energies, 3 runs (11 atoms, 36 k-points): from 12 s (bands at 20 k-points) to 17 s (bands at 41 k-points) on 4 vCPUs, summing to 44 s.", "r²SCAN+SOC single point with band energies (11 atoms, 36 k-points, with a search for the band edges over many further k-points): 40 s on 16 vCPUs (Intel Xeon).", "Together these used 15 vCPU-minutes."]}}